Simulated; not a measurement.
{"step": "Al(acac)Cl2* → AlCl2* + acac*", "abbreviations": {"acac": "acetylacetonate, C5H7O2"}, "face": "RhAl(110)", "about": "Part of a network of reactions for the thermal atomic layer deposition of RhAl on itself. The slab was cut from the crystal at rev-vdW-DF2's lattice (a = 2.990 Å), and is 6.4 Å thick, with its lowest 50% of atoms held and Al and Rh outermost. In rev-vdW-DF2 it had the lowest surface energy of 8 endings of 5 low-index faces that aren't polar, each in its smallest cell, at chemical potentials midway between those of the film's equilibria with its two neighbouring solids. In rev-vdW-DF2's tests of this slab with Cl, CO and an adatom, a finer k-mesh than the energies' moved an energy of adsorption by up to 0.04 eV (2.3%), a wider cell (where the site was the same) by 0.009 eV (0.5%), and more held layers by 0.06 eV (3.7%), where the percentages are of those energies' mean size.", "method": "Plane-wave PAW DFT in our DFT code. rev-vdW-DF2 made the structures and vibrations, from starts that learned potentials proposed, and r²SCAN+rVV10, optB88-vdW and RPBE are single points on those structures. optB88-vdW is close kin to rev-vdW-DF2, so their agreement shows little, and RPBE has no dispersion, so it binds large fragments too weakly. A star marks what is adsorbed. Each fragment is alone in its cell on a clean face, where a film that grows is crowded and rough. Energies are electronic, with no zero-point energy unless they say so. The slab is Al56Rh56, with its lowest 56 atoms held, in a cell of 1.77 nm² by 25 Å, with a dipole correction. Its k-mesh is 2×2 shifted for structures and 2×2 shifted for energies, which are extrapolated from a Gaussian smearing of 0.2 eV. Each energy had a search for lower electronic states. rev-vdW-DF2's also tested for a magnet, and the other methods have spin only where it found one. Wavenumbers are with the slab held still, so by the reduced mass the stretch of a bond to one of its atoms is too low, by up to about half where that atom is much the lighter. Reactants and products are each at their lowest found, and apart, from runs that aren't among those timed here. Free molecules and solids were relaxed in rev-vdW-DF2 too, in cells and meshes of their own, and each method has one cutoff for them and the slab. Atoms count as bonded within 1.22 times the sum of their covalent radii plus 0.1 Å, and hollows of different stacking aren't told apart.", "search": "The learned potential PET-MAD began 32 scans, and refined the lowest, which it also tried at 24 other places. Another learned potential climbed from 32 copies of the lowest tops. DFT tried 2 of the lowest paths, and a lower one may exist. Moves between sites and conformers are taken to be faster than the step. One calculator jumped between all these structures, which is the likely cause of any warning on its trajectory's energy.", "known_errors": ["Against 15 barriers of small molecules on Ru, Rh, Ir and NiAl, derived from measurements (three are those of functionals that match molecular beams, one of them RPBE), the mean absolute error was 0.41 eV (46% of the mean size) in rev-vdW-DF2, 0.50 (55%) in r²SCAN+rVV10, 0.35 (39%) in optB88-vdW and 0.16 (18%) in RPBE. On average rev-vdW-DF2 put the 7 from the gas 0.56 eV (77%) too low, the 5 splittings on the surface 0.29 eV (31%) too low and the 3 recombinations 0.28 eV (22%) too high. In rev-vdW-DF2, 29 differences between them of over 0.2 eV (0.87 on average) were 58% off, and 86% had the right sign. So rev-vdW-DF2 missed our pass mark (0.2 eV and 25%, with differences under 50% off and 85% right in sign). RPBE met it. Trends between faces are barely tested. No measured case had a halogen, a precursor or a large ligand, or was on Mo or a silicide.", "In all 26 whole reactions that were checked against tabulated enthalpies (of metal halides, carbonyls and RuO₄), all four methods put the way from the gaseous precursor to the film too far uphill, by a mean 1.6 to 1.9 eV a molecule (47% to 57% of the mean size). Their spread doesn't show this error, and how it's shared among the steps is unknown.", "A random 162 steps were searched again on PET-MAD alone, about three times as hard and from another seed. In rev-vdW-DF2 its top was over 0.1 eV lower (about 14% of a typical barrier) in 24, and that much higher in 11. Only 10 of the lower ones were converged saddles that lead to the products, and those were at most 0.5 eV lower.", "As a test of the program alone, VASP made r²SCAN+rVV10 single points on the same structures for 1099 steps of smaller fragments without spin. Its barriers differed from our DFT code's by a mean 0.004 eV (0.6% of their mean size), and by at most 0.03."], "outcome": "The top is a saddle that was converged on DFT's forces, with a negative curvature along its mode. DFT relaxations from its two sides gave the structures before and after it. Those could stop at 0.05 eV/Å, so either may be a shelf and no true minimum. It's the highest point of a path of several stages, not all of which DFT followed.", "reaction_energy_eV": {"rev-vdW-DF2": 0.72, "r²SCAN+rVV10": 0.9, "optB88-vdW": 0.78, "RPBE": 0.33, "range": "0.57 eV, 84% of their mean size (0.18 eV without RPBE)", "signs": "agree"}, "in_rev-vdW-DF2": {"apart": {"Al(acac)Cl2*": "Al to 1 Al; C to 1 Rh (×3); O to 1 Al (×2); Cl to 1 Rh", "AlCl2*": "Al to 2 Al and 2 Rh; Cl to 1 Al", "acac*": "O to 1 Al; C to 1 Rh (×2); O to 1 Al and 1 Rh"}, "along_the_path": {"before": {"eV_against_the_top_on_the_structures_mesh": -0.7, "parting_Al1–O15_Å": 1.9, "bonded": "Al to 2 Al and 2 Rh; O to 1 Al; C to 1 Rh; O to 1 Rh; Cl to 1 Al"}, "top": {"eV_against_the_top_on_the_structures_mesh": 0.0, "parting_Al1–O15_Å": 2.97, "bonded": "Al to 2 Al and 2 Rh; O to 1 Al; C to 1 Rh (×2); O to 1 Rh"}, "after": {"eV_against_the_top_on_the_structures_mesh": -0.34, "parting_Al1–O15_Å": 3.61, "bonded": "Al to 2 Al and 2 Rh; O to 1 Al (×2); C to 1 Rh (×2); Cl to 1 Al"}}, "at_the_top": {"bonds_to_the_slab_Å": {"Al1–Rh(s)": [2.39, 2.95], "Al1–Al(s)": [3.0, 3.04], "O7–Al(s)": [1.89], "C8–Rh(s)": [2.3], "C10–Rh(s)": [2.52], "O15–Rh(s)": [2.3]}, "own_bonds_Å": {"C2–C6": 1.49, "C6–O7": 1.28, "C6–C8": 1.44, "C8–C10": 1.46, "C10–C11": 1.52, "C10–O15": 1.3, "Al1–Cl16": 2.16, "Al1–Cl17": 2.14}, "bader_charge_e": -0.42, "bader_charges_e": {"Al1": 2.04, "C2": 0.0, "C6": 0.78, "O7": -1.28, "C8": -0.13, "C10": 0.69, "C11": 0.0, "O15": -1.16, "Cl16": -0.81, "Cl17": -0.81}, "work_function_eV": {"clean": 5.02, "with_it": 4.79}, "d_band_centre_of_the_bonded_atoms_when_clean_eV": -1.62, "largest_move_of_a_slab_atom_Å": 0.15, "wavenumbers_cm-1": "87i 16 43 56 61 70 97 98 101 110 121 133 163 190 204 218 231 283 387 418 448 475 494 512 570 636 824 898 926 968 990 995 1003 1153 1204 1300 1330 1342 1386 1407 1411 1419 1436 1470 2885 2922 2986 2998 3023 3052 3062", "structure_Å": "Al1 0.00 0.00 2.06; C2 -2.90 -5.09 3.61; H3 -1.99 -5.13 4.22; H4 -3.79 -4.96 4.24; H5 -2.97 -6.06 3.08; C6 -2.76 -4.03 2.57; O7 -1.62 -3.93 2.01; C8 -3.88 -3.21 2.21; H9 -4.82 -3.56 2.66; C10 -3.82 -1.75 2.18; C11 -4.91 -1.04 2.96; H12 -5.09 -0.03 2.57; H13 -5.86 -1.60 2.97; H14 -4.55 -0.94 4.00; O15 -2.78 -1.02 1.91; Cl16 0.71 -1.74 3.13; Cl17 -1.02 1.36 3.36; Al(s) -1.64 1.50 -0.03; Al(s) 0.85 -2.03 0.02; Rh(s) -1.64 -1.19 -0.08; Rh(s) 0.78 0.57 -0.13; Al(s) -1.56 -3.76 0.13; Rh(s) -4.12 -2.86 -0.05"}}, "notes": ["Whatever has over nine atoms other than H is in a wider cell than the rest. Each energy is taken against its own cell's clean slab.", "In RPBE the reactant lies above the free molecule at this structure, so that method's rates here mean little.", "No barrier was sought between the gas and its adsorbed state."], "run_times": ["a search for a fragment's poses with the learned potential PET-MAD (129 atoms): 910 s on 16 vCPUs (AMD EPYC).", "a search for a step's saddles with the learned potential PET-MAD (129 atoms): 2,988 s on 16 vCPUs (AMD EPYC).", "rev-vdW-DF2 search for a saddle and its ends in our DFT code, with the learned potential PET-MAD choosing the steps (129 atoms): 3,005 s on 16 vCPUs (AMD EPYC).", "rev-vdW-DF2 relaxation of a slab in our DFT code (112 atoms): 67 s on 16 vCPUs (AMD EPYC).", "rev-vdW-DF2 single point on a slab in our DFT code, with a search for lower electronic states, 3 runs (112 to 129 atoms): 44 to 496 s each on 16 vCPUs (AMD EPYC).", "r²SCAN+rVV10 single point on a slab in our DFT code, with a search for lower electronic states, 2 runs (112 to 129 atoms): 189 to 207 s each on 16 vCPUs (AMD EPYC).", "optB88-vdW single point on a slab in our DFT code, with a search for lower electronic states, 2 runs (112 to 129 atoms): 58 to 187 s each on 16 vCPUs (AMD EPYC, Intel Xeon).", "RPBE single point on a slab in our DFT code, with a search for lower electronic states, 2 runs (112 to 129 atoms): 45 to 64 s each on 16 vCPUs (AMD EPYC).", "searches for saddles and their ends with a learned potential, and not DFT (129 atoms): 34 s on one shared H100.", "rev-vdW-DF2 force constants of an adsorbate by finite differences in our DFT code, 3 runs (129 atoms): 815 to 1,940 s each on 16 vCPUs (AMD EPYC, Intel Xeon)."]}